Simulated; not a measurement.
{"fragment": "HI", "formula": "HI", "face": "NiSi(111)", "about": "Part of a network of reactions for the thermal atomic layer deposition of NiSi on itself. The slab was cut from the crystal at rev-vdW-DF2's lattice (a = 5.156, b = 3.364, c = 5.600 Å), and is 8.2 Å thick, with its lowest 57% of atoms held and Ni and Si outermost. In rev-vdW-DF2 it had the lowest surface energy, by only 1 to 3%, of 39 endings of 9 low-index faces that aren't polar, each in its smallest cell, at chemical potentials midway between those of the film's equilibria with its two neighbouring solids. In rev-vdW-DF2's tests of this slab with Cl, CO and an adatom, a finer k-mesh than the energies' moved an energy of adsorption by up to 0.01 eV (0.8%), a wider cell (where the site was the same) by 0.009 eV (0.7%), and more held layers by 0.03 eV (2.3%), where the percentages are of those energies' mean size.", "method": "Plane-wave PAW DFT. rev-vdW-DF2 made the structures and vibrations, from starts that learned potentials proposed, and r²SCAN+rVV10, optB88-vdW and RPBE are single points on those structures. optB88-vdW is close kin to rev-vdW-DF2, so their agreement shows little, and RPBE has no dispersion, so it binds large fragments too weakly. A star marks what is adsorbed. Each fragment is alone in its cell on a clean face, where a film that grows is crowded and rough. Energies are electronic, with no zero-point energy unless they say so. The slab is Ni42Si48, with its lowest 51 atoms held, in a cell of 1.16 nm² by 25 Å, with a dipole correction. Its k-mesh is 2×2 shifted for structures and 3×3 shifted for energies, which are extrapolated from a Gaussian smearing of 0.2 eV. Each energy had a search for lower electronic states. rev-vdW-DF2's also tested for a magnet, and the other methods have spin only where it found one. Free molecules and solids were relaxed in rev-vdW-DF2 too, in cells and meshes of their own, and each method has one cutoff for them and the slab. Atoms count as bonded within 1.22 times the sum of their covalent radii plus 0.1 Å, and hollows of different stacking aren't told apart. Wavenumbers are with the slab held still, so by the reduced mass the stretch of a bond to one of its atoms is too low, by up to about half where that atom is much the lighter.", "search": "The learned potential PET-MAD relaxed 32 starts, which were made by docking it at random sites. It then tried 16 changes to the lowest. Another learned potential relaxed 48 more starts. DFT relaxed 5 of the proposed structures.", "known_errors": ["Against 9 binding energies of H, O and small molecules on Ru, Rh and Ir, derived from measurements, the mean absolute error was 0.33 eV (29% of the mean size) in rev-vdW-DF2, 0.49 (43%) in r²SCAN+rVV10, 0.33 (29%) in optB88-vdW and 0.29 (25%) in RPBE. In rev-vdW-DF2, all of them were too strong. RPBE's error is mostly that of NH₃ and two alkanes, which it binds too weakly or not at all. In rev-vdW-DF2, 7 differences between them of over 0.2 eV (0.61 on average) were 25% off, and 100% had the right sign. So rev-vdW-DF2 missed our pass mark (0.2 eV and 25%, with differences under 50% off and 85% right in sign). Trends between faces are barely tested. No measured case had a halogen, a precursor or a large ligand, or was on Mo or a compound.", "A random 75 early fragments were searched again, about three times as hard and from another seed. In rev-vdW-DF2 that found a state over 0.1 eV lower (3% of a mean formation energy) in 6 of them, by at most 0.8 eV. The larger ones among them had had about 50 to 65 starts on PET-MAD, where later ones have 112."], "first_starts_that_became_something_else_on_PET-MAD": {"H* + I*": 20}, "adsorption_energy_eV": {"reaction": "HI(g) → HI*", "rev-vdW-DF2": -0.39, "r²SCAN+rVV10": -0.41, "optB88-vdW": -0.42, "RPBE": 0.06, "range": "0.48 eV, 150% of their mean size (0.03 eV without RPBE)", "signs": "differ, but only by RPBE's"}, "desorption": {"about": "Whole, by detailed balance with an ideal gas, assuming that every collision sticks with no barrier, on 15 sites a nm². It may react sooner. The adsorbate's atoms vibrate harmonically on a rigid slab, with imaginary modes and those under 50 cm⁻¹ raised to that, which understates the entropy of what is loosely bound.", "°C": [200, 300, 400], "rev-vdW-DF2_zero_point_change_on_adsorbing_eV": 0.03, "free_energy_of_adsorption_at_10_Pa_eV": {"rev-vdW-DF2": [0.66, 0.86, 1.07], "r²SCAN+rVV10": [0.64, 0.85, 1.05], "optB88-vdW": [0.63, 0.84, 1.04]}, "log10_rate_constant_per_s": {"rev-vdW-DF2": [10.8, 11.4, 11.8], "r²SCAN+rVV10": [10.6, 11.2, 11.6], "optB88-vdW": [10.6, 11.2, 11.6], "range": [0.2, 0.2, 0.2]}, "unbound_at_this_structure_or_too_weakly_bound_for_a_rate_in": ["RPBE"]}, "in_rev-vdW-DF2": {"bonded": "no bond to the slab", "bonds_to_the_slab_Å": "none, and the nearest contact is 3.26 Å", "own_bonds_Å": {"I1–H2": 1.65}, "bader_charge_e": 0.04, "bader_charges_e": {"I1": 0.11, "H2": -0.07}, "work_function_eV": {"clean": 4.92, "with_it": 4.57}, "largest_move_of_a_slab_atom_Å": 0.04, "wavenumbers_cm-1": "20 25 43 187 304 2087", "structure_Å": "I1 0.00 0.00 2.54; H2 1.27 -0.16 3.58"}, "doubts": ["Some of these results are doubtful; see the notes after them."], "notes_on_the_results": {"doubts": ["In DFT 3 of its 5 starts didn't stay whole, and the lowest of those became H* + I*, so this minimum may be a high and short-lived one, whose energy is no guide to how strongly the face binds it."]}, "run_times": ["a search for a fragment's poses with the learned potential PET-MAD (92 atoms): 210 s on 16 vCPUs (AMD EPYC).", "relaxations with a learned potential, and not DFT (92 atoms): 6 s on one shared H100.", "rev-vdW-DF2 relaxation of a slab, 6 runs (90 to 92 atoms): 40 to 468 s each on 16 vCPUs (AMD EPYC, Intel Xeon).", "rev-vdW-DF2 single point on a slab, with a search for lower electronic states, 3 runs (90 to 92 atoms): 27 to 324 s each on 16 vCPUs (AMD EPYC, Intel Xeon).", "r²SCAN+rVV10 single point on a slab, with a search for lower electronic states, 2 runs (90 to 92 atoms): 126 to 222 s each on 16 vCPUs (AMD EPYC, Intel Xeon).", "optB88-vdW single point on a slab, with a search for lower electronic states, 2 runs (90 to 92 atoms): 44 to 80 s each on 16 vCPUs (AMD EPYC).", "RPBE single point on a slab, with a search for lower electronic states, 2 runs (90 to 92 atoms): 29 to 43 s each on 16 vCPUs (AMD EPYC).", "rev-vdW-DF2 force constants of an adsorbate by finite differences in the DFT code (92 atoms): 245 s on 16 vCPUs (Intel Xeon)."]}